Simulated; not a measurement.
{"formula": "Mn2(PO4)3", "space_group": "R-3", "property": "magnetic ground state among collinear orders", "method": {"name": "r²SCAN+U (U = 1.7 eV on Mn)", "program": "dft", "known_error": "On oxides and halides with a U in our tests, it told rightly whether a magnet has a net moment or is an antiferromagnet in 158 of 184, missed measured ordered moments by 0.3 μB on average, and gave an order to 10 of 11 that really have none. Its competing phases and elements may have used any of our builds. Put on one zero, their energies agreed within 0.13 meV per atom in nine of ten, but about one magnetic run in fifty ended in another state."}, "notes": ["The moments are spins alone, and a site's is that within a sphere whose radius is about 0.4 of its atom's shortest bond.", "A label such as Mn1 counts that element's sites, in the structure's order."], "caution": "Some of these results are doubtful; see the notes after them.", "structure": {"cell": {"a": 8.086, "c": 21.431}, "sites": [["Mn", "6c", 0, 0, 0.14], ["Mn", "6c", 0, 0, 0.3531], ["P", "18f", 0.0005, 0.2853, 0.7494], ["O", "18f", 0.0033, 0.8104, 0.1889], ["O", "18f", 0.0331, 0.1989, 0.0875], ["O", "18f", 0.0833, 0.2168, 0.6972], ["O", "18f", 0.092, 0.2218, 0.403]], "relaxed_in": "r²SCAN+U (U = 1.7 eV on Mn)", "starting_structure": "a calculated one from the Materials Project"}, "values": {"magnetic_order": "ferrimagnetic", "kind_of_order_is_decided_in_this_method": false, "net_moment_μB_per_formula_unit": 1.0, "magnetisation_T": 0.058, "site_moments_μB": {"Mn1": [2.48, -2.54], "Mn2": [2.55, -2.63], "O1": [0.1, 0.06], "O2": [0.07, 0.04], "O3": [0.12, 0.07], "O4": 0.06}, "spin_polarisation_at_fermi_level_percent": -99, "whole_band_gap_of_the_insulating_spin_eV": 2.35, "list_of_orders": [{"order": "the ground state's order (spins opposed in all of the Mn1–Mn2 pairs at 4.57 Å, all of the Mn2–Mn2 pairs at 4.74 Å and all of the Mn1–Mn1 pairs at 4.81 Å)", "energy_meV_per_magnetic_atom": -2.7}, {"order": "parallel spins", "energy_meV_per_magnetic_atom": 0}, {"order": "spins opposed in all of the Mn1–Mn2 pairs at 4.57 Å, none of the Mn2–Mn2 pairs at 4.74 Å and none of the Mn1–Mn1 pairs at 4.81 Å", "energy_meV_per_magnetic_atom": 2.0}]}, "ground_state": {"method": "r²SCAN+U", "program": "dft", "energy_above_hull_meV_per_atom": 82}, "notes_on_the_results": {"notes": ["By their coarse meshes of k-points, the list's energies can be several meV off.", "The polarisation is averaged over about 0.1 eV, and is negative since it favours the minority spin.", "The magnetic order is undecided, since the lowest states are too close to rank with confidence. One of them has a net moment of 7.0 μB per formula unit, and the values are for another. Spins are opposed in all of the Mn1–Mn2 pairs at 4.57 Å and in all of the Mn2–Mn2 pairs at 4.74 Å.", "This is the lowest state found from 37 collinear starts. The list's distances and energies, per Mn, are from rougher runs with fewer k-points, on one structure close to the final one. With the two compared states relaxed and with the full k-points, this state lies 4.8 meV per Mn below parallel spins. The list leaves out further states, from +6.2 up.", "The starting structure's symmetry leaves electrons in a partly filled degenerate level, so strains that split it were tried too, and led to this state. Parallel spins weren't found with the same distortion, so the small difference between the two may hold more than a coupling of the spins.", "The electrons with a U may settle in several states, and this is the lowest that a search found in this cell.", "The ground state's Fermi level lies about 0.1 eV below a gap of about 1.9 eV, with 2 holes between them for every 34 atoms. It is a half-metal, with its gap in the majority spin.", "The crystal comes out as a metal with its U, which suits insulators: a U favours moments, and an order of charges or orbitals that would open a gap can be missed."]}}